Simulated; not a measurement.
{"series": "Wet etching by NH₂OH, by its O, with 3 further water molecules: SiF₃ bound to another Si through O", "what_changes": "the group that leaves", "about": "These values are gathered from the members' own records, and the series may have further members that aren't given here. A pair of members is compared in the methods that have both. The methods disagree on it if two put it in opposite orders, each by more than any stated margin, and it's otherwise too close to tell if one is within that margin. Signs are counted likewise. A percentage is null where the mean size is within the margin. Agreement between methods doesn't show that they're right.", "quantities": [{"quantity": "the free-energy barrier at 25 °C, in kJ/mol, as the largest rise from the separate reactants, their complex or an intermediate", "methods_and_checks": ["Each cluster is a free molecule, whose name gives the bond that breaks after a dash, or as atoms 1 and 2 of its SMILES, and one step's rate isn't a film's etch rate. The functionals' values are def2-TZVPD single points by PySCF 2.15.1, in SMD water unless another continuum is named, on B3LYP-D4's structures, which a learned potential proposed, and with B3LYP-D4's vibrations. Any CCSD(T) is Psi4 1.11's DLPNO, with MP2's correction to the basis limit and ωB97M-V's solvation. The separate reactants are the cluster alone, and the etchant with its waters, each at 1 mol/L but for water, which is pure. Every method's barrier is along the path whose top is the lowest found by ωB97M-V, though it may start from a minimum beside that path, and every method's highest free energy is on that same path, which needn't be the lowest by the other methods. These calculations missed their check against measurements. ωB97M-V's barriers are 13 kJ/mol (17%) off on average for molecules in water, and order 49 of 53 clearly different pairs rightly, but its differences are about as far off as the measured ones are large. Against films' etch rates it's 27 kJ/mol (30%) off for Si, Ge and their compounds, and 44 (54%) too low for metals' oxides. It orders only 24 of 35 clear pairs of films rightly, and wrongly makes nitride faster than silica in dilute HF, and Ge slower than Si in H₂O₂."], "members": [{"member": "SiF₃–OSiH₃", "note": "Associative.", "ωB97M-V": 37.0, "PBE0-D3(BJ)": 38.1, "r²SCAN-D4": 35.8, "LC-ωPBE-D3(BJ)": 38.5, "CCSD(T)": 50.4, "ωB97M-V in C-PCM": 42.0}, {"member": "SiF₃–OSi(OH)₃", "note": "Associative. Its record lists a doubt.", "ωB97M-V": 42.5, "PBE0-D3(BJ)": 48.0, "r²SCAN-D4": 40.3, "LC-ωPBE-D3(BJ)": 42.2, "ωB97M-V in C-PCM": 43.5}], "agreement": {"margin": 4.0, "all methods": {"on_each_member's_sign": {"agree": 2, "disagree": 0}, "on_each_pair's_order": {"agree": 0, "disagree": 0, "too_close_to_tell": 1}}, "PBE0-D3(BJ) against ωB97M-V": {"on_each_member's_sign": {"agree": 2, "disagree": 0}, "on_each_pair's_order": {"agree": 1, "disagree": 0}, "mean_difference": 3.3, "mean_absolute_difference_as_percent_of_the_mean_size": 8.3, "mean_absolute_difference_in_changes_between_members_as_percent_of_their_mean_size": 80.0}, "r²SCAN-D4 against ωB97M-V": {"on_each_member's_sign": {"agree": 2, "disagree": 0}, "on_each_pair's_order": {"agree": 1, "disagree": 0}, "mean_difference": -1.7, "mean_absolute_difference_as_percent_of_the_mean_size": 4.3, "mean_absolute_difference_in_changes_between_members_as_percent_of_their_mean_size": 18.2}, "LC-ωPBE-D3(BJ) against ωB97M-V": {"on_each_member's_sign": {"agree": 2, "disagree": 0}, "on_each_pair's_order": {"agree": 0, "disagree": 0, "too_close_to_tell": 1}, "mean_difference": 0.6, "mean_absolute_difference_as_percent_of_the_mean_size": 2.3, "mean_absolute_difference_in_changes_between_members_as_percent_of_their_mean_size": 32.7}, "ωB97M-V in C-PCM against ωB97M-V": {"on_each_member's_sign": {"agree": 2, "disagree": 0}, "on_each_pair's_order": {"agree": 0, "disagree": 0, "too_close_to_tell": 1}, "mean_difference": 3.0, "mean_absolute_difference_as_percent_of_the_mean_size": 7.5, "mean_absolute_difference_in_changes_between_members_as_percent_of_their_mean_size": 72.7}}}, {"quantity": "the path's highest free energy above the separate reactants at 25 °C, in kJ/mol", "methods_and_checks": ["Each cluster is a free molecule, whose name gives the bond that breaks after a dash, or as atoms 1 and 2 of its SMILES, and one step's rate isn't a film's etch rate. The functionals' values are def2-TZVPD single points by PySCF 2.15.1, in SMD water unless another continuum is named, on B3LYP-D4's structures, which a learned potential proposed, and with B3LYP-D4's vibrations. Any CCSD(T) is Psi4 1.11's DLPNO, with MP2's correction to the basis limit and ωB97M-V's solvation. The separate reactants are the cluster alone, and the etchant with its waters, each at 1 mol/L but for water, which is pure. Every method's barrier is along the path whose top is the lowest found by ωB97M-V, though it may start from a minimum beside that path, and every method's highest free energy is on that same path, which needn't be the lowest by the other methods. These calculations missed their check against measurements. ωB97M-V's barriers are 13 kJ/mol (17%) off on average for molecules in water, and order 49 of 53 clearly different pairs rightly, but its differences are about as far off as the measured ones are large. Against films' etch rates it's 27 kJ/mol (30%) off for Si, Ge and their compounds, and 44 (54%) too low for metals' oxides. It orders only 24 of 35 clear pairs of films rightly, and wrongly makes nitride faster than silica in dilute HF, and Ge slower than Si in H₂O₂."], "members": [{"member": "SiF₃–OSiH₃", "ωB97M-V": 26.7, "PBE0-D3(BJ)": 29.4, "r²SCAN-D4": 23.5, "LC-ωPBE-D3(BJ)": 29.2, "CCSD(T)": 38.6, "ωB97M-V in C-PCM": 37.2}, {"member": "SiF₃–OSi(OH)₃", "ωB97M-V": 19.4, "PBE0-D3(BJ)": 25.3, "r²SCAN-D4": 10.7, "LC-ωPBE-D3(BJ)": 21.0, "ωB97M-V in C-PCM": 28.1}], "agreement": {"margin": 4.0, "all methods": {"on_each_member's_sign": {"agree": 2, "disagree": 0}, "on_each_pair's_order": {"agree": 1, "disagree": 0}}, "PBE0-D3(BJ) against ωB97M-V": {"on_each_member's_sign": {"agree": 2, "disagree": 0}, "on_each_pair's_order": {"agree": 1, "disagree": 0}, "mean_difference": 4.3, "mean_absolute_difference_as_percent_of_the_mean_size": 18.7, "mean_absolute_difference_in_changes_between_members_as_percent_of_their_mean_size": 43.8}, "r²SCAN-D4 against ωB97M-V": {"on_each_member's_sign": {"agree": 2, "disagree": 0}, "on_each_pair's_order": {"agree": 1, "disagree": 0}, "mean_difference": -5.95, "mean_absolute_difference_as_percent_of_the_mean_size": 25.8, "mean_absolute_difference_in_changes_between_members_as_percent_of_their_mean_size": 75.3}, "LC-ωPBE-D3(BJ) against ωB97M-V": {"on_each_member's_sign": {"agree": 2, "disagree": 0}, "on_each_pair's_order": {"agree": 1, "disagree": 0}, "mean_difference": 2.05, "mean_absolute_difference_as_percent_of_the_mean_size": 8.9, "mean_absolute_difference_in_changes_between_members_as_percent_of_their_mean_size": 12.3}, "ωB97M-V in C-PCM against ωB97M-V": {"on_each_member's_sign": {"agree": 2, "disagree": 0}, "on_each_pair's_order": {"agree": 1, "disagree": 0}, "mean_difference": 9.6, "mean_absolute_difference_as_percent_of_the_mean_size": 41.6, "mean_absolute_difference_in_changes_between_members_as_percent_of_their_mean_size": 24.7}}}, {"quantity": "the free energy of the whole reaction with the neutral reagent, between separate molecules with no explicit water at 25 °C, in kJ/mol", "methods_and_checks": ["Each cluster is a free molecule, whose name gives the bond that breaks after a dash, or as atoms 1 and 2 of its SMILES, and one step's rate isn't a film's etch rate. The functionals' values are def2-TZVPD single points by PySCF 2.15.1, in SMD water unless another continuum is named, on B3LYP-D4's structures, which a learned potential proposed, and with B3LYP-D4's vibrations. Any CCSD(T) is Psi4 1.11's DLPNO, with MP2's correction to the basis limit and ωB97M-V's solvation. The separate reactants are the cluster alone, and the etchant with its waters, each at 1 mol/L but for water, which is pure.", "Against eight measured equilibria, ωB97M-V's net reactions are 28 kJ/mol (109%) too favourable for the four in which HF replaces a borate's OH, and 6 (47%) off on average for the rest."], "members": [{"member": "SiF₃–OSiH₃", "ωB97M-V": 19.6, "PBE0-D3(BJ)": 21.8, "r²SCAN-D4": 17.4, "LC-ωPBE-D3(BJ)": 24.5, "CCSD(T)": 20.9, "ωB97M-V in C-PCM": 22.7}, {"member": "SiF₃–OSi(OH)₃", "ωB97M-V": 17.3, "PBE0-D3(BJ)": 19.8, "r²SCAN-D4": 16.4, "LC-ωPBE-D3(BJ)": 21.9, "CCSD(T)": 18.3, "ωB97M-V in C-PCM": 21.2}], "agreement": {"margin": 4.0, "all methods": {"on_each_member's_sign": {"agree": 2, "disagree": 0}, "on_each_pair's_order": {"agree": 0, "disagree": 0, "too_close_to_tell": 1}}, "PBE0-D3(BJ) against ωB97M-V": {"on_each_member's_sign": {"agree": 2, "disagree": 0}, "on_each_pair's_order": {"agree": 0, "disagree": 0, "too_close_to_tell": 1}, "mean_difference": 2.35, "mean_absolute_difference_as_percent_of_the_mean_size": 12.7, "mean_absolute_difference_in_changes_between_members_as_percent_of_their_mean_size": null}, "r²SCAN-D4 against ωB97M-V": {"on_each_member's_sign": {"agree": 2, "disagree": 0}, "on_each_pair's_order": {"agree": 0, "disagree": 0, "too_close_to_tell": 1}, "mean_difference": -1.55, "mean_absolute_difference_as_percent_of_the_mean_size": 8.4, "mean_absolute_difference_in_changes_between_members_as_percent_of_their_mean_size": null}, "LC-ωPBE-D3(BJ) against ωB97M-V": {"on_each_member's_sign": {"agree": 2, "disagree": 0}, "on_each_pair's_order": {"agree": 0, "disagree": 0, "too_close_to_tell": 1}, "mean_difference": 4.75, "mean_absolute_difference_as_percent_of_the_mean_size": 25.7, "mean_absolute_difference_in_changes_between_members_as_percent_of_their_mean_size": null}, "CCSD(T) against ωB97M-V": {"on_each_member's_sign": {"agree": 2, "disagree": 0}, "on_each_pair's_order": {"agree": 0, "disagree": 0, "too_close_to_tell": 1}, "mean_difference": 1.15, "mean_absolute_difference_as_percent_of_the_mean_size": 6.2, "mean_absolute_difference_in_changes_between_members_as_percent_of_their_mean_size": null}, "ωB97M-V in C-PCM against ωB97M-V": {"on_each_member's_sign": {"agree": 2, "disagree": 0}, "on_each_pair's_order": {"agree": 0, "disagree": 0, "too_close_to_tell": 1}, "mean_difference": 3.5, "mean_absolute_difference_as_percent_of_the_mean_size": 19.0, "mean_absolute_difference_in_changes_between_members_as_percent_of_their_mean_size": null}}}]}